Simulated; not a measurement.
{"formula": "Yb2SiO4(CO3)", "space_group": "P-1", "property": "altermagnetism and spin splitting", "method": {"name": "r²SCAN", "program": "dft", "known_error": "Its classing of a given order agreed with a second analysis for all 137 antiferromagnets in our tests, so it is as sure as the calculated order and structure."}, "notes": ["The values leave out spin–orbit coupling.", "The remaining notes are on the crystal's structure and ground state.", "r²SCAN binds trivalent Yb too weakly, by about 0.6 eV for each Yb atom beyond its usual error, and divalent YbCl₂ by 0.4, in our tests against measurement. It also puts Yb's filled 4f levels too high, which narrows the gap of a compound of divalent Yb or closes it.", "Beside the open 4f shell of trivalent Ce, Eu or Yb, the gap in r²SCAN usually opens at the 4f levels, and was 4 to 8 times too narrow in our tests on five oxides.", "r²SCAN can choose the wrong magnetic order, or give one to a crystal that really has none."], "structure": {"cell": {"a": 6.397, "b": 6.532, "c": 6.57, "alpha": 95.3, "beta": 116.23, "gamma": 93.2}, "sites": [["Yb", "2i", 0.2483, 0.0833, 0.3009], ["Yb", "2i", 0.2451, 0.3317, 0.8153], ["Si", "2i", 0.2351, 0.8417, 0.7564], ["C", "2i", 0.305, 0.5873, 0.2665], ["O", "2i", 0.0256, 0.2438, 0.4434], ["O", "2i", 0.1553, 0.7141, 0.2505], ["O", "2i", 0.1684, 0.0173, 0.9114], ["O", "2i", 0.233, 0.3991, 0.166], ["O", "2i", 0.3682, 0.6644, 0.9049], ["O", "2i", 0.3915, 0.9642, 0.6578], ["O", "2i", 0.4757, 0.3536, 0.6241]], "relaxed_in": "r²SCAN", "starting_structure": "a guess, made by putting other elements into another crystal's structure, and relaxing or resizing it with learned potentials"}, "values": {"is_altermagnet": false, "largest_spin_moment_within_a_sphere_μB": 0.95}, "ground_state": {"method": "r²SCAN", "program": "dft", "energy_above_hull_meV_per_atom": 0, "magnetic_order": "antiferromagnetic"}, "notes_on_the_results": {"notes": ["In the calculated order, spins are opposed in all of the Yb1–Yb1 pairs at 3.45 Å and in all of the Yb2–Yb2 pairs at 3.55 Å. An element's sites are numbered as they come in the structure. The real crystal's pattern can be another.", "It isn't an altermagnet, since a translation takes one spin's atoms to the other's, which makes the two spins' bands the same at every k-point. None of the orders that were searched is one."]}}